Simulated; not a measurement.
{"formula": "BeS", "space_group": "F-43m", "property": "surface energy and band edges", "of": {"face": "(2 1 1)", "terminations": ["half a plane of BeS, with BeS at 0.99 Å beneath it as cut", "half a plane of BeS, with BeS at 0.99 Å beneath it as cut"]}, "method": {"name": "r²SCAN on a slab, with HSE06 for the band edges that are marked so", "program": "dft", "known_error": "In our tests on ten faces, ionisation energies were on average 0.4 eV off in HSE06 and 0.8 in r²SCAN, and up to 1.1 and 1.7 too low (MgO), and seven faces' affinities 0.3 and 0.4 eV off on average, and up to 0.9 and 1.2; the surface energy is untested."}, "notes": ["The band edges are the crystal's own, and leave out the face's states in the gap, which either side may hold.", "The cut leaves half of one plane on each side, and a face that ends in a whole plane can have very different values.", "The cut breaks 13.8 Be–S (2.11 Å) bonds per nm², for the two new faces together.", "The slab's two sides end in the same planes, but their atoms may lie differently, so its energy and stress are their means, and any pair of numbers has one for each.", "The slab is bare and stoichiometric. A learned potential (PET-OMat) chose its cut and starting positions, from which r²SCAN relaxed it, with its middle held. A reconstruction may have been missed.", "The remaining notes are on the crystal's structure and ground state.", "The gap in r²SCAN is typically 20 to 30% too narrow, by our tests."], "values": {"mean_surface_energy_J_per_m2": 1.1, "ionisation_energy_eV": [6.39, 7.4], "electron_affinity_eV": [2.8, 3.81], "ionisation_energy_hse06_eV": [6.75, 7.79], "electron_affinity_hse06_eV": [2.67, 3.71], "filled_surface_states_above_valence_top_eV": 1.43, "empty_surface_states_below_conduction_bottom_eV": 0.38, "mean_tensile_surface_stress_averaged_over_directions_N_per_m": -0.1, "outer_atoms_move_out_from_slab_middle_A": [{"S": 0.13, "Be": -0.73}, {"S": 0.07, "Be": -0.45}]}, "structure": {"cell": {"a": 4.869}, "sites": [["Be", "4a", 0, 0, 0], ["S", "4c", 0.25, 0.25, 0.25]], "relaxed_in": "r²SCAN", "starting_structure": "a measured one from the Crystallography Open Database", "slab": {"atoms": 84, "thickness_A": 20.9, "surface_cell": {"a": 6.89, "b": 9.11, "gamma": 67.8}}}, "ground_state": {"method": "r²SCAN", "program": "dft", "energy_above_hull_meV_per_atom": 0, "magnetic_order": "none"}, "run_times": {"this_property": ["The learned potential PET-OMat, first guess at the structure, which DFT may not use (2 atoms): 10 s on 4 vCPUs (AMD EPYC).", "The learned potential PET-OMat, screening and relaxations of candidate slabs, 3 runs (at most 128 atoms): from 36 s (1 face) to 89 s (7 faces) on 16 vCPUs, summing to 2.8 min.", "r²SCAN relaxation in a fixed cell (18 atoms, 20 k-points, cell with vacuum, 3 steps): 36 s on 4 vCPUs (Intel Xeon).", "r²SCAN relaxation in a fixed cell, 3 runs (cell with vacuum): from 21 s (24 atoms, 20 k-points, 4 steps) to 2.1 min (84 atoms, 6 k-points, 4 steps) on 16 vCPUs (AMD EPYC), summing to 4.5 min.", "r²SCAN single point, 6 runs: from 1 s (2 atoms, 396 k-points) to 24 s (24 atoms, 30 k-points, cell with vacuum) on 4 vCPUs, summing to 45 s.", "r²SCAN single point, 7 runs: from 9 s (2 atoms, 7,552 k-points) to 2.3 min (38 atoms, 128 k-points, cell with vacuum) on 16 vCPUs (AMD EPYC), summing to 5.8 min.", "r²SCAN single point with band energies, 2 runs (cell with vacuum): 19 s (24 atoms, 30 k-points, bands at 37 k-points) and 2.5 min (84 atoms, 9 k-points, bands at 17 k-points) on 16 vCPUs.", "r²SCAN single point with band energies (2 atoms, 6×6×6 k-mesh, bands at 1 k-point): 1 s on 4 vCPUs (AMD EPYC).", "HSE06 single point with band energies (2 atoms, 6×6×6 k-mesh, bands at 2 k-points): 3 s on 16 vCPUs (Intel Xeon).", "HSE06 single point, 2 runs (cell with vacuum): 29 s (18 atoms, 12 k-points) and 5.0 min (60 atoms, 4 k-points) on 16 vCPUs (AMD EPYC).", "Together these used 5.8 vCPU-hours.", "These runs were for 3 cuts of its faces together."]}}